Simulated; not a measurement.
{"formula": "La2O2(O2)", "space_group": "C2/m", "property": "point defect", "of": {"defect": "F on O's site", "site": ["O", "4i", 0.1533, 0, 0.8614]}, "method": {"name": "DD-RSH-CAM supercell at one k-point, with the atoms held where r²SCAN left them after a search in PBEsol, and corrected for its size", "program": "VASP 6.6.1, with our DFT code for the band gap and the permittivities, and pydefect 0.10.1 for the correction", "known_error": "Seventeen donors' levels were 0.19 eV from measured ones on average, but the six deeper than 0.1 eV were 0.4 off and the worst 1.7."}, "notes": ["Charges from +1 to −1 were calculated, in a supercell of 54 atoms whose images lie 9.8 Å apart. There, at one mean-value k-point, away from Γ, VASP relaxed twelve defect structures with PBEsol, and then, with r²SCAN, the best at each charge that the defect held. A relaxation stops, often at its first step in the second functional, once it is predicted to gain under 4 meV more in the first or 8 meV in the second, and that gain is counted. One that runs out of steps may have up to 50 meV left. The size correction (after Kumagai and Oba) uses a static permittivity of 14.8 to 16.6 by axis. Of two sites it is on the one that is lowest at a charge of +1, by 0.47 eV in PBEsol. Its other charges were started only there, and on another site its levels may differ.", "VASP then ran DD-RSH-CAM on four of the defect's structures and on the perfect cell, with the atoms held. Those are the states that were stable in r²SCAN or might become so, and the hybrid hasn't tested any other charge. The valence-band top is the perfect cell's highest level, moved by r²SCAN's step from its k-point to the true top, and the gap of 6.7 eV is DD-RSH-CAM's by our DFT code. DD-RSH-CAM's share of exact exchange falls from 100% at short range to 24% at long range, which is the inverse of the crystal's electronic permittivity, and is half way between at 0.3 Å.", "Only the nearest neighbours are listed, so longer bonds may be left out.", "In our tests on nine oxides of Zn, Cd or main-group metals, DD-RSH-CAM's gap was always wider than the measured one, by 0.7 eV on average. So this gap may be too wide, and levels may lie nearer one edge or both than is given.", "The remaining notes are on the crystal's structure and ground state.", "The gap in r²SCAN is typically 20 to 30% too narrow, by our tests."], "caution": "Some of these results are doubtful; see the notes after them.", "values": {"host_band_gap_eV": 6.66, "stable_charges": null, "transition_levels": [{"charges": "+1/-1", "above_valence_band_eV": null, "below_conduction_band_eV": null}]}, "structure": {"cell": {"a": 6.811, "b": 4.126, "c": 6.684, "beta": 97.84}, "sites": [["La", "4i", 0.2009, 0, 0.2312], ["O", "4i", 0.1533, 0, 0.8614], ["O", "4i", 0.4271, 0, 0.5728]], "relaxed_in": "r²SCAN", "starting_structure": "a calculated one from the Open Quantum Materials Database"}, "ground_state": {"method": "r²SCAN", "program": "our DFT code", "energy_above_hull_meV_per_atom": 0, "magnetic_order": "none"}, "notes_on_the_results": {"notes": ["The study in r²SCAN has these doubts. At a charge of +1, but for the move of the valence-band top to HSE06's, holes are bound hardly more deeply than in the perfect crystal, if at all, and may lie on the host. So that charge isn't counted. Whether a charge more positive than −1 is stable isn't known, since that turns on an energy that this method can't give. The hybrid ran only on its structures, so a level beside a charge of +1 isn't settled here either.", "As the Fermi level rises through the gap, the defect's charge seems to go from +1 to −1. (+1/−1) isn't settled, and came out 3.05 eV above the valence-band top and 3.61 eV below the conduction-band bottom. It takes more than one electron at once (negative U), and there the charge 0 lies 0.22 eV higher.", "Counting from the valence-band top, the study from r²SCAN's energies, in HSE06's gap of 5.3 eV, has (+1/−1) at 1.91 eV. That puts (+1/−1) 3.37 eV below HSE06's conduction-band bottom. Not all of that study's levels are settled.", "At a charge of +1, it has 4 La at 2.50 to 2.59 Å and 6 O at 2.76 to 3.00 Å, where O had 4 La at 2.41 to 2.45 Å and 6 O at 2.86 to 3.09 Å. At a charge of −1, it has 4 La at 2.39 to 2.60 Å and 4 O at 2.58 to 2.90 Å, where O had 4 La at 2.41 to 2.45 Å and 3 O at 2.86 to 2.96 Å, and lies 0.3 Å off the site.", "At a charge of −1, DD-RSH-CAM leaves a force of 1.2 eV/Å, net of any in the perfect cell, on an atom, so that state might gain up to some tenths of an eV by relaxing.", "Much of the conduction-band bottom lies on La, whose 4f levels r²SCAN misplaces, so the defect's levels are less sure than usual."]}, "run_times": {"this_property": ["Our DFT code, r²SCAN DFPT permittivity and Born charges with their ground state (6 atoms, 108 k-points, further k-points of its own for the field's response): 6 s on 16 vCPUs (AMD EPYC).", "Our DFT code, RPA@r²SCAN dielectric matrix at one q-point with its ground state (6 atoms, 4 k-points, 835 empty bands, 150 eV screening cutoff): 6 s on 4 vCPUs (AMD EPYC).", "Our DFT code, DD-RSH-CAM single point (6 atoms, 64 k-points): 12 s on 16 vCPUs (AMD EPYC).", "Our DFT code, DD-RSH-CAM's screened stand-in single point with band energies (6 atoms, 64 k-points, bands at 7 k-points): 48 s on 16 vCPUs (AMD EPYC).", "Our DFT code, r²SCAN single point (6 atoms, 108 k-points): 2 s on 4 vCPUs (AMD EPYC 9R45).", "Our DFT code, HSE06 single point with band energies (6 atoms, 64 k-points, bands at 7 k-points): 46 s on 16 vCPUs (AMD EPYC).", "Our DFT code, r²SCAN single point with band energies (6 atoms, 243 k-points, bands at 4 k-points): 5 s on 4 vCPUs (AMD EPYC 9R45).", "Our DFT code, r²SCAN DFPT Γ-point phonons, permittivity and Born charges with their ground state (6 atoms, 108 k-points, further k-points of its own for the field's response): 23 s on 4 vCPUs (Intel Xeon 6975P-C).", "pydefect, finite-size charge corrections, 25 runs: 2 to 3 s each on 4 vCPUs, summing to 71 s.", "Its runs, timed or not, include those on the perfect crystal, and the semilocal search for the defect's structures."]}}